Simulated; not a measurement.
{"formula": "Ba2NH", "space_group": "R-3m", "property": "doping limits", "method": {"name": "r²SCAN supercells of the charged native defects, at one k-point, corrected for their size, and set against HSE06's band edges", "program": "VASP 6.6.1, with our DFT code for the band edges and the permittivity, and pydefect 0.10.1 for the correction", "known_error": "Where two crystals' limits differed by 0.75 eV or more, the one with the lower value had reached the higher measured carrier density in 26 of 26 p-type pairs, mostly against three oxides, and 36 of 47 n-type ones, and in wide gaps the limits can be too hopeful by 0.7 eV or more."}, "notes": ["The limits are from vacancies of Ba, N and H; interstitial Ba, N and H; the antisites N on Ba, H on N, Ba on N, Ba on H, N on H and H on Ba. Net charges are in brackets, with any spin. With its electrons paired, each is taken at its usual charges, or, if it has none, at growing charges of both signs, up to one that is too great for it, and beyond 4 only as far as its ions' full charges lead. Unpaired electrons are tried where one of those states has a level for them. A listed state needn't be the defect's stable one anywhere in the gap, and at a high charge may include carriers that the host traps beside it. The supercell has 48 atoms, and its images lie 10.8 Å apart. There, at one mean-value k-point, away from Γ, VASP relaxed 86 defect structures with PBEsol, and then, with r²SCAN, each defect's best at each charge that it held. A relaxation stops, often at its first step in the second functional, once it is predicted to gain under 4 meV more in the first or 8 meV in the second, and that gain is counted. One that runs out of steps may have up to 50 meV left. The size correction (after Kumagai and Oba) uses a static permittivity of 15 to 105 by axis.", "A limit is the Fermi level at which the first of these native defects costs nothing, and says nothing of whether a dopant dissolves or is shallow.", "The remaining notes are on the crystal's structure and ground state.", "A real form can lie above another if it is made at high pressure or temperature. DFT can also misrank two forms, as r²SCAN puts rutile above anatase, and hcp Co above bcc.", "The gap in r²SCAN is typically 20 to 30% too narrow, by our tests."], "values": {"host_band_gap_eV": 1.98, "p_type_limit_above_valence_band_eV": 1.15, "n_type_limit_below_conduction_band_eV": 0.01, "growth_for_these_limits": "the best for each doping"}, "structure": {"cell": {"a": 4.008, "c": 20.714}, "sites": [["Ba", "6c", 0, 0, 0.2609], ["N", "3a", 0, 0, 0], ["H", "3b", 0, 0, 0.5]], "relaxed_in": "r²SCAN", "starting_structure": "a measured one from the Crystallography Open Database"}, "ground_state": {"method": "r²SCAN", "program": "our DFT code", "energy_above_hull_meV_per_atom": 13, "magnetic_order": "none"}, "notes_on_the_results": {"notes": ["Aligned by the mean electrostatic potential, HSE06's valence-band top lies 0.47 eV below r²SCAN's, and its conduction-band bottom 0.20 eV above r²SCAN's, whose gap is 1.31 eV with the supercell's settings. The chemical potentials are bounded by the crystal's competing phases, calculated in our DFT code with r²SCAN at 0 K, and by H₂ and N₂ at 1000 K and 1 bar, with free energies from CODATA and the NIST-JANAF tables. Any lower form of its own formula is ignored.", "p-type limit: 1.15 eV, counted from the valence-band top into the gap. With the Fermi level there, the H vacancy (+) and interstitial H (+) cost nothing. This is in the growth that favours p-type doping most, with chemical potentials, counted from the elements at 0 K, of −0.39 eV for Ba, −1.03 eV for N and −0.86 eV for H, in equilibrium with N₂ gas at 1000 K and 1 bar.", "In that growth, with the Fermi level at the valence-band top, the formation energies, in the order in which the donors would pin it, are −1.15 eV for the H vacancy (+), −1.15 eV for interstitial H (+), −2.28 eV for H on N (2+), −2.02 eV for the N vacancy (2+, spin 1/2), −2.44 eV for the N vacancy (3+), −0.65 eV for interstitial N (+, spin 1), −0.56 eV for the N vacancy (+), −1.13 eV for interstitial N (2+, spin 1/2), −2.41 eV for Ba on N (5+), −1.40 eV for interstitial N (3+), −1.58 eV for Ba on N (4+, spin 1/2), −0.85 eV for Ba on H (3+), 0.59 eV for interstitial Ba (2+), 1.15 eV for Ba on H (2+, spin 1/2), 2.25 eV for Ba on N (2+, spin 1/2), 2.00 eV for interstitial Ba (+, spin 1/2), 2.23 eV for N on Ba (+), 2.64 eV for Ba on H (+, spin 1) and 3.68 eV for Ba on N (+, spin 1). For Ba on N (3+) and a lower form of Ba on N (5+) there is only a rough estimate from PBEsol, by which each would pin the Fermi level later. Around the H vacancy (+), its 6 nearest Ba (at first 3.03 Å away) move about 0.1 Å outwards.", "n-type limit: 0.01 eV, counted from the conduction-band bottom into the gap. With the Fermi level there, interstitial N (−) costs nothing. By HSE06's edges that is too near the edge to tell whether n-type doping is hindered. This is in the growth that favours n-type doping most, with chemical potentials, counted from the elements at 0 K, of −0.11 eV for Ba, −1.55 eV for N and −0.90 eV for H, in equilibrium with solid BaH₂ from the Materials Project and solid Ba₂N from the Materials Project.", "In that growth, with the Fermi level at the conduction-band bottom, the formation energies, in the order in which the acceptors would pin it, are −0.01 eV for interstitial N (−), 0.06 eV for N on H (2−), 0.61 eV for interstitial N (3−), 0.30 eV for interstitial H (−), 0.68 eV for the Ba vacancy (2−), 1.57 eV for N on Ba (3−), 1.51 eV for interstitial N (2−, spin 1/2), 0.81 eV for H on Ba (−), 1.65 eV for N on Ba (2−, spin 1/2), 2.71 eV for Ba on H (3−), 3.13 eV for Ba on H (2−, spin 1/2), 2.36 eV for N on Ba (−, spin 1), 3.40 eV for Ba on H (−) and 3.83 eV for Ba on N (−). Where a defect costs more at a greater charge, by these energies it never takes that charge with the Fermi level in the gap. Interstitial N (−) has 1 N at 1.32 Å.", "The H vacancy (2+), N on Ba (3+), N on Ba (2+) and N on H (−) are left out, since each doesn't hold that charge here, and takes electrons from the valence band or from distant atoms. The N vacancy (3−), the N vacancy (−), the N vacancy (2−), the H vacancy (−), N on Ba (5−), N on Ba (4−), Ba on N (3−) and Ba on N (2−) are left out, since each doesn't hold that charge here, and gives electrons to the conduction band or to distant atoms. Whether a defect holds a charge was tested only in PBEsol or r²SCAN, so a state that is left out might be held with the Fermi level between r²SCAN's band edge and HSE06's. The n-type limit lies beyond r²SCAN's own band edge, so such a state could pin the Fermi level sooner. A hole or an electron in a wide orbital that is made of a band's own states is taken to move with that band's edge from r²SCAN to HSE06. The formation energies above include that change, which is 0.20 eV for Ba on H (2+, spin 1/2) and 0.20 eV for Ba on H (2−, spin 1/2).", "The remaining notes are on the crystal's structure and ground state.", "The crystal lies 13 meV per atom above another structure of this formula, one from OQMD in space group P-3m1."]}, "run_times": {"this_property": ["Our DFT code, r²SCAN single point, 2 runs (4 atoms): 6 s (108 k-points) and 7 s (400 k-points) on 4 vCPUs (AMD EPYC).", "Our DFT code, HSE06 single point with band energies (4 atoms, 196 k-points, bands at 5 k-points): 43 s on 16 vCPUs (AMD EPYC).", "Our DFT code, r²SCAN single point with band energies (4 atoms, 196 k-points, bands at 4 k-points): 6 s on 4 vCPUs (AMD EPYC).", "Our DFT code, r²SCAN DFPT Γ-point phonons, permittivity and Born charges with their ground state (4 atoms, 196 k-points, further k-points of its own for the field's response): 27 s on 4 vCPUs (AMD EPYC).", "Our DFT code, r²SCAN DFPT Γ-point phonons with their ground state (4 atoms, 784 k-points): 12 s on 16 vCPUs (AMD EPYC).", "pydefect, finite-size charge corrections, 125 runs: 2 to 4 s each on 4 vCPUs, summing to 4.6 min.", "Its runs, timed or not, include those on the perfect crystal, and any on an element, but not those behind its hull of competing phases."]}}